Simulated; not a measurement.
{"formula": "Rh4Ga3Ge", "space_group": "P4/mmm", "property": "optical response and colour of a metal", "method": {"name": "r²SCAN", "program": "dft", "known_error": "In our tests on 21 metals, its reflectance near 633 nm missed the measured one by 4 percentage points in the median, but by 19 to 28 in copper, TiN and AuAl₂, and in an earlier test by 38 in VN."}, "notes": ["The spectrum is that of independent particles, without local fields or spin–orbit coupling. The free electrons' damping isn't calculated, but taken as 0.1 eV. The transitions between bands are smeared by 0.1 eV, and their lifetimes, which would smooth peaks and dips, are left out.", "A reflectance is a flat surface's at normal incidence, and the colour is that of its mirror reflection in daylight. They and ε are means over polarisations. The film is free-standing and has that mean ε, and the sunlight is AM1.5G. The sphere is far smaller than the wavelength, and a value for a range is a mean over photon energy.", "The lowest plasmon is taken as the first energy at which ε₁ rises through zero with an ε₂ under 2, or under 5 if that zero is sharp. The strongest peak of energy loss can lie far higher. Over 8 eV ε₁ often grazes zero, so the plasmon can be many eV wide, and another zero could have counted. Its energy hasn't been tested against measurement."], "structure": {"cell": {"a": 4.138, "c": 6.404}, "sites": [["Rh", "4i", 0, 0.5, 0.2528], ["Ga", "1a", 0, 0, 0], ["Ga", "1b", 0, 0, 0.5], ["Ga", "1c", 0.5, 0.5, 0], ["Ge", "1d", 0.5, 0.5, 0.5]], "relaxed_in": "r²SCAN", "starting_structure": "a calculated one from the Alexandria database"}, "values": {"unscreened_plasma_energy_of_free_electrons_eV": 5.17, "least_unscreened_plasma_energy_over_polarisations_eV": 4.44, "polarisation_of_plasmon_and_onset": "along c", "lowest_plasmon_eV": 19.92, "interband_onset_eV": null, "reflectance_percent": {"450 nm": 50, "550 nm": 50, "633 nm": 50, "650 nm": 50}, "permittivity_at_633_nm": {"ε1": 2.1, "ε2": 17}, "interband_ε2": {"0.5 eV": 44, "0.75 eV": 32, "1 eV": 23, "1.25 eV": 20, "1.5 eV": 15, "2 eV": 16, "3 eV": 13, "5 eV": 5.5}, "colour_CIELAB": {"L*": 76, "a*": 1, "b*": 0, "C*": 1}, "sunlight_absorbed_by_an_opaque_piece_percent": 42, "daylight_through_a_10_nm_film_percent": 26, "width_of_hyperbolic_range_eV": 0.0, "absorption_of_a_small_sphere_in_water_um2_per_um3": {"400 to 700 nm": 16, "700 to 1350 nm": 6.2}, "mean_interband_ε2_from_800_to_2500_nm": 26}, "ground_state": {"method": "r²SCAN", "program": "dft", "energy_above_hull_meV_per_atom": 77, "magnetic_order": "none"}, "notes_on_the_results": {"notes": ["The free electrons' plasma energy is 5.17 eV (4.4 across c and 6.4 along c). The plasmon is given for light polarised along c, where the crystal conducts best. That polarisation's ε₁ first rises through zero at 3.93 eV, but with an ε₂ of 7.0 that is too damped to count as a plasmon. The lowest zero that is sharp, or has little loss, is the plasmon at 19.92 eV.", "Up to 8 eV, the mean ε₂ of the transitions between bands has a local peak of 13 at 6.5 eV. For light polarised along c, the ε₂ of the transitions between bands is already over 1 at 0.3 eV, the lowest energy that is looked at, so no onset is given. A clear window, in which it stays under 1 just above the plasmon, is looked for only where the plasmon lies under 5 eV.", "At 633 nm, by axis, ε is 5.2 + 18i across c and −4.3 + 14i along c. Depending on the polarisation, it reflects 48% across c and 55% along c, a contrast of 7 points.", "Between 0.5 and 5 eV, a small sphere of it in water absorbs with its most prominent peak at 4.45 eV, where its cross-section for each volume is 52 μm² per μm³ and ε is 0.80 + 5.7i for the polarisation that absorbs most. The sphere's plasmon needs ε₁ near −3.5 and a small ε₂.", "From 1.37 eV to 2.75 eV, ε₁ is negative for one polarisation and positive for another, and that is the widest of several such stretches. But to count as hyperbolic it has to be larger in size than ε₂ in both, and no such range is 0.05 eV wide. Within that stretch it comes nearest at 1.97 eV, where ε is 5.3 + 18i across c and −4.2 + 14i along c."]}, "run_times": {"this_property": ["r²SCAN single point with independent-particle optics (8 atoms, 576 k-points, 117 bands, k·p interpolation between the k-points): 96 s on 4 vCPUs (AMD EPYC)."]}}